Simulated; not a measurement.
{"formula": "HgGa2Te4", "space_group": "I-4", "property": "electronic permittivity and Born charges", "method": {"name": "HSE06 perturbation theory, with the ions held, on the structure from r²SCAN+rVV10", "program": "dft", "known_error": "In our tests of HSE06 on 19 crystals without moments, the electronic permittivity was typically 2% from the measured one, and at worst 35% too low."}, "notes": ["The indices and the reflectance, at normal incidence, hold well below the gap and above the vibrations, and the polarisability is by Clausius and Mossotti's relation. A single permittivity is a mean over directions, and the single index and the reflectance follow from the mean electronic permittivity. The principal indices are listed lowest first, and the birefringence is their spread.", "Tensors have x along a and y in the plane of a and b, and a Born tensor is that of the atom at its site's listed position, with a row for each direction of the field. An element's sites are numbered in the structure's order.", "The structure's stability wasn't tested in HSE06.", "The values leave out spin–orbit coupling.", "The remaining notes are on the crystal's structure and ground state.", "Without spin–orbit coupling, a narrow gap in r²SCAN+rVV10 of a compound of Sb, Te, Hg or Tl can be too wide as well as too narrow.", "With spin–orbit coupling a gap in r²SCAN+rVV10 is usually too narrow, so it needn't be nearer the real one than the gap without."], "caution": "Some of these results are doubtful; see the notes after them.", "values": {"electronic_permittivity": 9.29, "refractive_index": 3.05, "principal_refractive_indices": [3.032, 3.056, 3.056], "birefringence": 0.024, "reflectance_below_the_gap": 0.256, "electronic_polarisability_Å3_per_formula_unit": 39.0, "electronic_permittivity_tensor": [[9.34, 0, 0], [0, 9.34, 0], [0, 0, 9.2]], "born_charges_e": [{"site": "Hg", "mean": 2.67, "tensor": [[2.8, -0.31, 0], [0.31, 2.8, 0], [0, 0, 2.41]]}, {"site": "Ga1", "mean": 2.6, "tensor": [[2.61, 0.58, 0], [-0.58, 2.61, 0], [0, 0, 2.57]]}, {"site": "Ga2", "mean": 2.61, "tensor": [[2.48, 0.01, 0], [-0.01, 2.48, 0], [0, 0, 2.87]]}, {"site": "Te", "mean": -1.97, "tensor": [[-2.14, -0.58, -0.4], [-0.43, -1.8, 0.39], [-0.4, 0.56, -1.96]]}]}, "structure": {"cell": {"a": 6.147, "c": 11.787}, "sites": [["Hg", "2a", 0, 0, 0], ["Ga", "2b", 0, 0, 0.5], ["Ga", "2c", 0, 0.5, 0.25], ["Te", "8g", 0.2223, 0.2491, 0.6392]], "relaxed_in": "r²SCAN+rVV10", "starting_structure": "a calculated one from the Materials Project"}, "ground_state": {"method": "r²SCAN+rVV10", "program": "dft", "energy_above_hull_meV_per_atom": 0, "magnetic_order": "none"}, "notes_on_the_results": {"notes": ["Those differ slightly, which adds to the error of any difference between the runs, and can by itself fail a check.", "The field's first k-mesh was too coarse, so HSE06's response is from a finer one.", "Where the gap without exact exchange is narrow or closed, as it is here, HSE06's electronic permittivity can be far off."]}, "run_times": {"this_property": ["HSE06 single point (7 atoms, 32 k-points): 15 s on 16 vCPUs (AMD EPYC).", "HSE06 DFPT permittivity and Born charges with their ground state (7 atoms, 32 k-points): 12 min on 16 vCPUs (AMD EPYC).", "r²SCAN DFPT permittivity and Born charges with their ground state (7 atoms, 32 k-points): 2.0 min on 4 vCPUs (AMD EPYC).", "r²SCAN DFPT permittivity and Born charges with their ground state (7 atoms, 5×5×5 k-mesh, 7×7×7 k-mesh for the density and further k-points of its own for the field's response): 52 s on 16 vCPUs (AMD EPYC).", "HSE06 DFPT permittivity and Born charges with their ground state (7 atoms, 128 k-points, further k-points of its own for the field's response): 7.8 min on 32 vCPUs (AMD EPYC).", "Together these used 7.8 vCPU-hours."]}}